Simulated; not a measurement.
{"formula": "CaTa2O(P4O13)(P2O7)", "space_group": "C2/m", "property": "doping limits", "method": {"name": "r²SCAN supercells of the charged native defects, at one k-point, corrected for their size, and set against HSE06's band edges", "program": "VASP 6.6.1, with our DFT code for the band edges and the permittivity, and pydefect 0.10.1 for the correction", "known_error": "Where two crystals' limits differed by 0.75 eV or more, the one with the lower value had reached the higher measured carrier density in 26 of 26 p-type pairs, mostly against three oxides, and 36 of 47 n-type ones, and in wide gaps the limits can be too hopeful by 0.7 eV or more."}, "notes": ["A limit is the Fermi level at which the first of these native defects costs nothing, and says nothing of whether a dopant dissolves or is shallow.", "The remaining notes are on the crystal's structure and ground state.", "In a wide-gap oxide of Ti, V, Nb, Ta, Mo or W, the gap in r²SCAN is typically 0 to 15% below the measured edge of absorption, by our tests."], "values": {"host_band_gap_eV": 4.82, "p_type_limit_above_valence_band_eV": 1.93, "n_type_limit_below_conduction_band_eV": null, "growth_for_these_limits": "the best for each doping"}, "structure": {"cell": {"a": 13.312, "b": 10.642, "c": 12.413, "beta": 96.08}, "sites": [["Ca", "4i", 0.2248, 0, 0.6334], ["Ta", "4g", 0, 0.2444, 0], ["Ta", "4i", 0.2867, 0, 0.3209], ["P", "4i", 0.1403, 0, 0.9088], ["P", "4i", 0.3434, 0, 0.043], ["P", "8j", 0.0597, 0.2644, 0.6027], ["P", "8j", 0.1108, 0.2399, 0.267], ["O", "4h", 0, 0.3321, 0.5], ["O", "4i", 0.1265, 0, 0.7896], ["O", "4i", 0.2595, 0, 0.9428], ["O", "4i", 0.2779, 0, 0.4601], ["O", "4i", 0.2974, 0, 0.1463], ["O", "8j", 0.0245, 0.1956, 0.3385], ["O", "8j", 0.0573, 0.2386, 0.1497], ["O", "8j", 0.0943, 0.3815, 0.9722], ["O", "8j", 0.0988, 0.1161, 0.9647], ["O", "8j", 0.1014, 0.3701, 0.6764], ["O", "8j", 0.1306, 0.1702, 0.5689], ["O", "8j", 0.1518, 0.364, 0.2991], ["O", "8j", 0.185, 0.1312, 0.2774]], "relaxed_in": "r²SCAN", "starting_structure": "a guess, made by putting other elements into another crystal's structure, and relaxing or resizing it with learned potentials"}, "ground_state": {"method": "r²SCAN", "program": "our DFT code", "energy_above_hull_meV_per_atom": 0, "magnetic_order": "none"}, "notes_on_the_results": {"notes": ["The limits are from vacancies of Ca, Ta, P and O; the vacancies of whole P₂O₇ and P₄O₁₃ ions; interstitial Ca, Ta, P and O; the antisites O on Ca, O on Ta, O on P, Ca on O, Ta on O, Ta on Ca, P on O, P on Ca and Ca on Ta. Of the sites of P and O, only three each were calculated. Net charges are in brackets, with any spin. With its electrons paired, each is taken at its usual charges, or, if it has none, at growing charges of both signs, up to one that is too great for it, and beyond 4 only as far as its ions' full charges lead. Unpaired electrons are tried where one of those states has a level for them. A listed state needn't be the defect's stable one anywhere in the gap, and at a high charge may include carriers that the host traps beside it. No molecular ion was calculated as an interstitial. The supercell has 120 atoms, and its images lie 10.6 Å apart. There, at one mean-value k-point, away from Γ, VASP relaxed 208 defect structures with PBEsol, and then, with r²SCAN, each defect's best at each charge that it held. A relaxation stops, often at its first step in the second functional, once it is predicted to gain under 4 meV more in the first or 8 meV in the second, and that gain is counted. One that runs out of steps may have up to 50 meV left. The size correction (after Kumagai and Oba) uses a static permittivity of 6.7 to 7.9 by axis.", "Aligned by the mean electrostatic potential, HSE06's valence-band top lies 0.81 eV below r²SCAN's, and its conduction-band bottom 0.31 eV above r²SCAN's, whose gap is 3.70 eV with the supercell's settings. These values leave out spin–orbit coupling, which narrows the ground state's gap by 0.04 eV. HSE06 can make a gap this wide too narrow, and both limits too hopeful. In our tests the limits were up to 0.7 eV too hopeful in main-group oxides and nitrides, and the gaps fell shortest in salts, while those of titanates and a tantalate were about right. The chemical potentials are bounded by the crystal's competing phases, calculated in our DFT code with r²SCAN at 0 K, and by O₂ at 1000 K and 1 bar, with free energies from CODATA and the NIST-JANAF tables. Any lower form of its own formula is ignored.", "p-type limit: 1.93 eV, counted from the valence-band top into the gap. With the Fermi level there, Ta on Ca (3+) costs nothing. This is in the growth that favours p-type doping most, with chemical potentials, counted from the elements at 0 K, of −8.20 eV for Ca, −9.38 eV for Ta, −4.85 eV for P and −1.10 eV for O, in equilibrium with O₂ gas at 1000 K and 1 bar, solid CaP₄O₁₁ from the Materials Project and solid CaP₂O₆.", "In that growth, with the Fermi level at the valence-band top, the formation energies, in the order in which the donors would pin it, are −5.80 eV for Ta on Ca (3+), −2.91 eV for interstitial Ca (2+), −2.78 eV for the O vacancy (2+), −2.48 eV for Ta on Ca (2+, spin 1/2), −3.29 eV for Ca on O (4+), −1.82 eV for interstitial P (3+), −2.38 eV for P on O (5+), −2.01 eV for P on O (6+, spin 1/2), −1.52 eV for interstitial Ta (5+), −0.59 eV for Ca on O (3+, spin 1/2), −0.32 eV for interstitial Ta (4+, spin 1/2), −0.09 eV for Ta on O (6+, spin 1/2), 0.14 eV for the P₂O₇ vacancy (4+), 0.46 eV for Ta on O (7+), 0.43 eV for P on O (4+, spin 1/2), 0.50 eV for Ca on O (2+), 1.99 eV for P on O (3+), 0.81 eV for the O vacancy (+, spin 1/2), 3.33 eV for Ta on O (4+, spin 1/2), 5.22 eV for Ta on O (5+), 3.20 eV for the P₂O₇ vacancy (3+, spin 1/2), 3.85 eV for Ta on O (3+), 3.66 eV for O on Ca (2+, spin 1), 3.98 eV for P on O (2+, spin 1/2), 6.77 eV for Ta on O (2+, spin 1/2), 8.49 eV for O on Ta (2+, spin 1/2), 4.62 eV for O on Ca (+, spin 1/2), 5.84 eV for P on O (+), 7.79 eV for O on P (+), 8.98 eV for O on Ta (+) and 10.29 eV for Ta on O (+, spin 1). Where a defect costs more at a greater charge, by these energies it never takes that charge with the Fermi level in the gap. For the P₄O₁₃ vacancy (6+), a lower form of Ta on O (5+) and P on Ca (3+) there is only a rough estimate from PBEsol, by which each would pin the Fermi level later. Ta on Ca (3+) has 6 O at 1.89 to 2.19 Å, where Ca had 6 O at 2.28 to 2.45 Å.", "n-type limit: not settled, since a calculation gave no energy for the Ta vacancy (5−), the P vacancy (5−) and Ca on Ta (3−), which might pin first. The structures that did settle put it at −0.04 eV or more, counted from the conduction-band bottom into the gap. Only with the Fermi level at that value would interstitial O (2−) cost nothing. This is with chemical potentials, counted from the elements at 0 K, of −6.15 eV for Ca, −4.40 eV for Ta, 0.00 eV for P and −3.06 eV for O, in equilibrium with elemental P, solid TaO(PO₄) from the Materials Project and solid CaP₂O₆.", "In that growth, with the Fermi level at the conduction-band bottom, the formation energies, in the order in which the acceptors would pin it, are 0.07 eV for interstitial O (2−), 1.76 eV for the Ca vacancy (2−), 4.47 eV for O on Ca (4−), 1.16 eV for P on O (−), 5.15 eV for O on Ca (3−, spin 1/2), 7.97 eV for O on P (3−, spin 1), 3.00 eV for interstitial O (−, spin 1/2), 9.29 eV for O on Ta (3−, spin 1), 6.67 eV for O on Ca (2−), 6.96 eV for Ca on O (2−), 11.93 eV for Ta on O (3−), 4.54 eV for the Ca vacancy (−, spin 1/2), 10.08 eV for O on P (2−, spin 1/2), 10.48 eV for Ta on O (2−, spin 1/2), 10.61 eV for O on Ta (2−, spin 1/2), 6.56 eV for Ca on O (−, spin 1/2), 8.19 eV for O on Ca (−, spin 1/2), 10.36 eV for Ta on O (−), 12.45 eV for O on P (−) and 13.16 eV for O on Ta (−, spin 1). Where a defect costs more at a greater charge, by these energies it never takes that charge with the Fermi level in the gap. For O on Ta (5−), O on Ta (4−), O on P (5−) and O on P (4−) there is only a rough estimate from PBEsol, by which each would pin the Fermi level later. Interstitial O (2−) has 1 P at 1.47 Å, and one P atom has moved 1.3 Å towards it.", "The P₂O₇ vacancy (5+), interstitial P (5+), interstitial P (4+), O on Ca (4+), O on Ca (3+), O on Ta (3+), O on P (3+), O on P (2+) and P on O (7+) are left out, since each doesn't hold that charge here, and takes electrons from the valence band or from distant atoms. O on Ta (7−), O on Ta (6−), O on P (7−), O on P (6−), Ca on O (4−), Ca on O (3−), P on O (3−) and P on O (2−) are left out, since each doesn't hold that charge here, and gives electrons to the conduction band or to distant atoms. Whether a defect holds a charge was tested only in PBEsol or r²SCAN, so a state that is left out might be held with the Fermi level between r²SCAN's band edge and HSE06's. One of the runs for each of O on P (+), O on P (3+), O on Ca (4−), O on Ta (5−), O on Ta (7−), O on P (3−, spin 1) and O on P (5−) gave no usable energy, so a cheaper form may have been missed."]}, "run_times": {"this_property": ["Our DFT code, r²SCAN single point (60 atoms, 16 k-points): 8 s on 16 vCPUs (AMD EPYC).", "Our DFT code, HSE06 single point with band energies (60 atoms, 9 k-points, bands at 1 k-point): 4.2 min on 32 vCPUs (Intel Xeon).", "Our DFT code, r²SCAN single point with band energies (60 atoms, 30 k-points, bands at 4 k-points): 17 s on 16 vCPUs (AMD EPYC).", "Our DFT code, r²SCAN DFPT Γ-point phonons, permittivity and Born charges with their ground state (60 atoms, 16 k-points, further k-points of its own for the field's response): 7.6 min on 16 vCPUs (Intel Xeon).", "pydefect, finite-size charge corrections, 245 runs: 2 to 6 s each on 4 vCPUs, summing to 9.8 min.", "Its runs, timed or not, include those on the perfect crystal, and any on an element, but not those behind its hull of competing phases."]}}